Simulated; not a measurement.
{"formula": "La2CoGe", "space_group": "P2_1/m", "property": "magnetic ground state among collinear orders", "method": {"name": "r²SCAN", "program": "dft", "known_error": "On metals of V to Ni other than oxides and halides in our tests, it told rightly whether a magnet has a net moment or is an antiferromagnet in 82 of 96, made strong magnets' net moments 14% too large on average, and gave moments to 13 of 22 that have no magnetic order. Its competing phases and elements may have used any of our builds. Put on one zero, their energies agreed within 0.13 meV per atom in nine of ten, but about one magnetic run in fifty ended in another state."}, "notes": ["The moments are spins alone, and a site's is that within a sphere whose radius is about 0.4 of its atom's shortest bond.", "A label such as La1 counts that element's sites, in the structure's order.", "r²SCAN puts the magnetic metals Cr, Fe and Co too low in energy beside many of their compounds, so one that has been made can seem unstable, most of all where that element is among its competing phases.", "Plain r²SCAN's moments in the antiferromagnetic metals that we tested were about right where the measured ones are large, but 1 to 2 μB too high where those are about 2 μB or less. Plain r²SCAN also gives moments, small or large, to many metals that have no magnetic order."], "caution": "Some of these results are doubtful; see the notes after them.", "structure": {"cell": {"a": 6.152, "b": 4.292, "c": 8.437, "beta": 111.31}, "sites": [["La", "2e", 0.1935, 0.25, 0.4178], ["La", "2e", 0.7108, 0.25, 0.9402], ["Co", "2e", 0.1586, 0.25, 0.7798], ["Ge", "2e", 0.6413, 0.25, 0.2928]], "relaxed_in": "r²SCAN", "starting_structure": "a guess, made by putting other elements into a known structure and scaling its cell"}, "values": {"magnetic_order": "antiferromagnetic", "kind_of_order_is_decided_in_this_method": false, "net_moment_μB_per_formula_unit": 0.0, "site_moments_μB": {"La1": [0.05, -0.05], "Co": [1.59, -1.59]}, "list_of_orders": [{"order": "the ground state's order (spins opposed in none of the Co–Co pairs at 4.28 Å, all at 4.92 Å, all at 4.95 Å and all at 5.36 Å)", "energy_meV_per_magnetic_atom": -0.4}, {"order": "parallel spins", "energy_meV_per_magnetic_atom": 0}, {"order": "spins opposed in none of the Co–Co pairs at 4.28 Å, none at 4.92 Å, all at 4.95 Å and all at 5.36 Å", "energy_meV_per_magnetic_atom": 4.0}, {"order": "spins opposed in none of the Co–Co pairs at 4.28 Å, all at 4.92 Å, none at 4.95 Å and none at 5.36 Å", "energy_meV_per_magnetic_atom": 7.2}, {"order": "spins opposed in all of the Co–Co pairs at 4.28 Å, half at 4.92 Å, half at 4.95 Å and half at 5.36 Å", "energy_meV_per_magnetic_atom": 42}]}, "ground_state": {"method": "r²SCAN", "program": "dft", "energy_above_hull_meV_per_atom": 170}, "notes_on_the_results": {"notes": ["A second start reached a lower form with another magnetic state, so the kind of order isn't decided.", "By their coarse meshes of k-points, the list's energies can be several meV off.", "Started from a learned potential's guess instead, DFT relaxes the crystal into another form, with space group P2_1/m and 25.95 Å³ per atom, which is 9 meV per atom lower, and which the energy above the hull doesn't count. That form has no moments.", "Spins are parallel out to 4.29 Å, and opposed in all of the Co–Co pairs at 4.90 Å and in all at 4.97 Å. The spins form alternating (001) layers, 3.5 to 4.4 Å apart.", "This is the lowest state found from 11 collinear starts. The list's distances and energies, per Co, are from rougher runs with fewer k-points, on the structure relaxed from parallel spins. With the two compared states relaxed and with the full k-points, this state lies 5.7 meV per Co below parallel spins. The list leaves out further states, from +9.0 up.", "By our own fit to the orders' energies, the couplings compete. So a non-collinear order, which this search leaves out, is likely to be lower."]}}